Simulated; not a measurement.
{"material": "amorphous SiO₂/largely crystalline HfO₂ with an oxide layer of 75% Tb and 25% Ca", "family": "dipole layers between amorphous silica and largely crystalline hafnia", "design": {"dopant": "Tb", "codopant": "Ca", "share": 25}, "added_cations_1e14_per_cm2": {"Ca": 1.81, "Tb": 5.44}, "method": "Learned potentials made this structure. NEP89 quenched the two films, and PET-MAD relaxed them, and then, with every mass set to 25 u, melted the middle of the stack at 5000 K, held it at 3200 K for 4.5 ps, cooled it to 1400 K in 9 ps and then to 100 K, and relaxed it. r²SCAN in our DFT code at 500 eV (PAW, Γ point, dipole correction) then relaxed it for up to 12 steps, towards 0.12 eV/Å. Atoms tagged 0 stayed where the potentials put them, and those tagged 2 moved as one body. The undoped stacks' and crystalline oxides' values were calculated beforehand in our DFT code, with the same PAW files. A threshold shift is the vacuum step of a blank, which is the same stack with a layer of HfO₂, less this stack's. The learned potential is poor for open 4f shells, so it melted Y in place of Tb, and only the DFT relaxation tells the two apart. There Tb is trivalent, with its 4f electrons held in the core, so their levels are left out of the gap.", "check_against_measurements": "This method missed its check: for six elements, differences between mean shifts were 0.32 V off, where 0.25 was allowed and predicting no change gives 0.44. That supports a large change's direction, and not its size. The other quantities are unchecked. No measured shift was compared for Ca. No measured shift was compared for Tb.", "limits": "There is no silicon channel, gate metal or fixed charge, and the layer was put at the interface by hand. The potentials have no explicit long-range electrostatics. PET-MAD's energies favour large dipoles more than r²SCAN's do, so it probably exaggerates differences between layers. The slab's free faces can set its gap. The melt's height is fixed by an assumed volume for each oxide, which the added thickness mostly repeats.", "note": "This is one small glass. Its step scatters from glass to glass by 0.6 to 1.2 V, depending on the layer, so only the mean of many is a prediction. A state's shares are as our DFT code divides it among the atoms, and another division would give other shares.", "caution": "Some of these results are doubtful; see the notes after them.", "zero_of_the_shifts": "The blank only adds HfO₂ to HfO₂, which should shift nothing, yet its vacuum step lies 0.26 ± 0.05 V from that of the stack with no layer, for an unknown cause. So the zero of these shifts is unsure by about that much, and those from the blank were mostly more negative than the measured ones.", "threshold_shift_of_all_cells_V": {"mean": -0.544, "standard_error": 0.074, "cells": 127, "mean_from_the_stack_with_no_layer": -0.282}, "r2SCAN": {"vacuum_step_hafnia_less_silica_eV": 0.331, "slab_gap_eV": 4.015, "highest_filled_state_shares": {"O": 0.96, "Si": 0.0, "Hf": 0.04, "Ca": 0.0, "Tb": 0.0}, "lowest_empty_state_shares": {"O": 0.69, "Si": 0.26, "Hf": 0.0, "Ca": 0.04, "Tb": 0.02}, "threshold_shift_V": -1.347, "largest_force_left_eV_per_angstrom": 0.097, "dopants": {"Ca": {"effective_coordination_number": 5.03, "oxygen_bond_angstrom": 2.34, "share_of_its_oxygens_on_Si": 1.0, "share_of_its_oxygens_on_Hf": 0.0}, "Tb": {"effective_coordination_number": 5.17, "oxygen_bond_angstrom": 2.291, "share_of_its_oxygens_on_Si": 0.62, "share_of_its_oxygens_on_Hf": 0.42}}, "Si_O_Si_bridges": 39, "oxygens_on_one_Si": 18, "O_O_bonds": 0}, "structure_from_the_learned_potentials": {"cell_angstrom": [10.5, 10.5, 29.0], "elements": "O Si O O O Si Si Si Si O O Si O O O O Si O O O O O O Si O Si O O O O O Si O O O O Si O O Si O O Si O Si Si O O O Si Si Si Si O Si Si O Si O O O Si Si O O O O O O O O O O Hf O O O Hf Hf Hf O O O Hf O O O O Hf Hf Hf Hf O Hf Hf O O O O O Hf Hf O O O Hf Hf Hf O O O O O O O Hf O O O O O O O Hf O O Hf Hf Hf O O Hf O O O O Hf O O O O O O Hf Ca Tb O Tb O O O O Tb Tb O Ca O O Tb O Tb O O", "tags": "1001110111111100000110001101011101111010101110000101000111010000011100012222111221212111111121221122212122212222111211122112121221112211221122121111111111111111111", "positions_angstrom": [[4.499, 0.476, 11.859], [4.524, 10.298, 5.779], [1.972, 4.996, 6.325], [3.159, 0.034, 9.546], [1.277, 3.092, 9.463], [3.783, 5.302, 16.912], [3.104, 3.962, 6.895], [9.081, 8.063, 15.12], [5.633, 9.942, 11.303], [0.969, 8.834, 10.124], [8.047, 7.345, 12.177], [8.559, 6.27, 11.124], [1.812, 2.885, 16.352], [7.052, 0.228, 11.37], [4.598, 0.019, 7.417], [3.506, 0.895, 5.116], [0.924, 6.164, 6.79], [7.426, 4.479, 6.172], [9.435, 8.549, 8.489], [1.972, 8.307, 16.389], [9.678, 10.244, 12.076], [1.912, 10.171, 6.721], [0.801, 6.593, 8.36], [9.848, 1.529, 6.123], [8.959, 4.79, 11.765], [6.939, 7.893, 13.216], [3.828, 8.836, 5.555], [8.825, 2.178, 11.787], [4.62, 3.964, 6.228], [3.472, 2.736, 12.817], [2.472, 4.598, 11.143], [0.112, 7.725, 9.347], [3.237, 8.404, 8.074], [3.804, 5.404, 13.296], [2.415, 8.245, 13.73], [1.836, 10.498, 14.754], [3.415, 1.66, 11.536], [7.57, 10.186, 7.372], [1.342, 4.184, 13.496], [2.565, 8.672, 6.599], [5.776, 8.76, 12.445], [9.697, 3.078, 6.53], [7.864, 3.527, 12.047], [7.368, 6.018, 10.048], [2.821, 4.294, 12.788], [2.15, 1.126, 5.999], [9.974, 0.565, 7.436], [9.91, 5.659, 6.406], [6.497, 2.114, 6.759], [2.723, 3.763, 9.725], [7.138, 0.727, 6.189], [8.618, 0.589, 11.275], [8.919, 4.444, 6.878], [8.658, 4.427, 8.497], [4.135, 9.626, 8.702], [7.276, 4.535, 9.39], [5.362, 9.314, 9.804], [1.571, 8.914, 14.983], [6.092, 4.233, 8.374], [1.851, 1.124, 11.581], [2.488, 2.455, 6.895], [8.942, 10.105, 8.255], [6.124, 3.7, 6.831], [1.508, 7.546, 6.116], [8.492, 1.073, 5.344], [7.014, 3.535, 10.65], [8.972, 0.444, 9.66], [9.917, 6.79, 10.478], [3.309, 4.565, 8.36], [6.03, 0.002, 5.243], [0.724, 1.404, 5.266], [3.766, 2.587, 10.221], [3.591, 2.709, 22.066], [5.341, 3.825, 22.347], [0.094, 5.236, 21.865], [5.334, 5.196, 23.816], [1.93, 6.605, 19.785], [7.156, 0.294, 19.804], [7.052, 5.437, 19.68], [7.094, 1.242, 23.457], [7.091, 10.486, 21.875], [8.809, 1.422, 19.986], [1.84, 10.446, 23.829], [5.476, 2.514, 18.052], [7.088, 7.96, 22.058], [5.337, 9.356, 20.219], [1.834, 9.342, 20.229], [0.05, 1.714, 18.202], [1.716, 8.171, 18.434], [3.557, 0.158, 19.748], [0.11, 5.538, 19.694], [1.776, 2.774, 18.483], [3.579, 5.236, 21.866], [8.87, 2.935, 18.232], [8.844, 3.824, 22.35], [8.838, 5.199, 23.817], [1.84, 1.356, 19.991], [5.12, 5.222, 16.031], [8.846, 10.447, 23.827], [5.341, 10.447, 23.83], [5.338, 9.077, 22.357], [3.694, 5.412, 19.823], [3.588, 10.485, 21.873], [5.34, 1.577, 16.237], [0.093, 2.709, 22.068], [3.584, 6.487, 23.451], [1.841, 3.827, 22.354], [0.051, 0.321, 19.782], [0.093, 10.487, 21.869], [0.087, 7.961, 22.061], [5.345, 2.389, 23.877], [1.833, 7.64, 23.881], [8.858, 4.101, 19.984], [5.376, 8.635, 16.364], [5.372, 1.348, 19.676], [3.592, 1.24, 23.457], [3.7, 4.089, 18.037], [0.01, 6.913, 18.126], [8.832, 6.595, 20.005], [1.844, 2.389, 23.884], [5.339, 7.637, 23.879], [8.945, 3.691, 16.282], [7.334, 1.476, 17.914], [7.086, 6.49, 23.446], [1.919, 4.071, 20.157], [7.084, 5.235, 21.861], [5.365, 8.101, 18.428], [8.839, 9.077, 22.353], [0.093, 1.238, 23.457], [8.724, 8.754, 16.527], [3.56, 9.203, 18.377], [8.843, 8.076, 18.551], [7.095, 2.71, 22.063], [8.834, 7.639, 23.878], [7.035, 9.422, 18.32], [5.334, 6.634, 19.966], [1.837, 9.077, 22.354], [3.586, 7.96, 22.067], [0.092, 9.414, 18.362], [3.408, 1.488, 18.015], [1.838, 5.197, 23.828], [8.842, 2.39, 23.884], [8.802, 9.35, 20.211], [0.087, 6.491, 23.451], [0.383, 3.407, 11.543], [1.189, 9.593, 12.202], [0.0, 8.617, 14.504], [0.529, 4.537, 15.752], [3.837, 6.586, 17.949], [6.908, 4.031, 18.114], [7.828, 8.831, 14.244], [7.264, 3.733, 13.48], [6.831, 10.149, 16.276], [4.096, 6.976, 14.637], [6.257, 6.73, 14.06], [1.249, 0.808, 9.232], [9.026, 6.442, 15.123], [5.301, 4.089, 20.205], [7.285, 4.962, 15.358], [2.543, 5.587, 15.942], [3.164, 1.392, 15.763], [7.121, 6.855, 18.147], [0.288, 4.269, 18.113]]}, "structure_after_r2SCAN": {"cell_angstrom": [10.5, 10.5, 29.0], "elements": "O Si O O O Si Si Si Si O O Si O O O O Si O O O O O O Si O Si O O O O O Si O O O O Si O O Si O O Si O Si Si O O O Si Si Si Si O Si Si O Si O O O Si Si O O O O O O O O O O Hf O O O Hf Hf Hf O O O Hf O O O O Hf Hf Hf Hf O Hf Hf O O O O O Hf Hf O O O Hf Hf Hf O O O O O O O Hf O O O O O O O Hf O O Hf Hf Hf O O Hf O O O O Hf O O O O O O Hf Ca Tb O Tb O O O O Tb Tb O Ca O O Tb O Tb O O", "tags": "1001110111111100000110001101011101111010101110000101000111010000011100012222111221212111111121221122212122212222111211122112121221112211221122121111111111111111111", "positions_angstrom": [[4.467, 0.487, 11.838], [4.524, 10.298, 5.779], [1.972, 4.996, 6.325], [3.15, 0.035, 9.536], [1.276, 3.088, 9.378], [3.846, 5.278, 16.563], [3.104, 3.962, 6.895], [9.246, 8.094, 14.81], [5.623, 9.975, 11.281], [0.986, 8.877, 10.006], [8.08, 7.482, 11.949], [8.584, 6.288, 11.043], [1.918, 2.925, 15.967], [7.025, 0.289, 11.357], [4.598, 0.019, 7.417], [3.506, 0.895, 5.116], [0.924, 6.164, 6.79], [7.426, 4.479, 6.172], [9.435, 8.549, 8.489], [2.188, 8.262, 16.025], [9.681, 10.291, 12.012], [1.912, 10.171, 6.721], [0.801, 6.593, 8.36], [9.848, 1.529, 6.123], [8.928, 4.826, 11.739], [7.003, 7.914, 13.061], [3.828, 8.836, 5.555], [8.822, 2.218, 11.725], [4.62, 3.964, 6.228], [3.471, 2.748, 12.787], [2.464, 4.592, 11.051], [0.12, 7.731, 9.322], [3.237, 8.404, 8.074], [3.884, 5.445, 13.078], [2.546, 8.273, 13.408], [1.973, 10.511, 14.427], [3.405, 1.683, 11.486], [7.57, 10.186, 7.372], [1.358, 4.248, 13.327], [2.565, 8.672, 6.599], [5.774, 8.79, 12.405], [9.697, 3.078, 6.53], [7.847, 3.55, 12.036], [7.388, 6.042, 9.97], [2.852, 4.349, 12.679], [2.15, 1.126, 5.999], [9.974, 0.565, 7.436], [9.91, 5.659, 6.406], [6.497, 2.114, 6.759], [2.719, 3.744, 9.676], [7.138, 0.727, 6.189], [8.599, 0.631, 11.247], [8.919, 4.444, 6.878], [8.658, 4.427, 8.497], [4.135, 9.626, 8.702], [7.273, 4.54, 9.383], [5.365, 9.333, 9.787], [1.736, 8.929, 14.681], [6.092, 4.233, 8.374], [1.827, 1.22, 11.495], [2.488, 2.455, 6.895], [8.942, 10.105, 8.255], [6.124, 3.7, 6.831], [1.508, 7.546, 6.116], [8.492, 1.073, 5.344], [6.991, 3.564, 10.643], [8.933, 0.473, 9.628], [9.984, 6.759, 10.447], [3.309, 4.565, 8.36], [6.03, 0.002, 5.243], [0.724, 1.404, 5.266], [3.78, 2.588, 10.171], [3.751, 2.641, 21.641], [5.501, 3.758, 21.922], [0.255, 5.168, 21.44], [5.495, 5.129, 23.391], [2.074, 6.537, 19.428], [7.304, 0.223, 19.393], [7.203, 5.37, 19.247], [7.254, 1.175, 23.032], [7.252, 10.418, 21.45], [8.967, 1.347, 19.572], [2.0, 10.379, 23.404], [5.603, 2.463, 17.652], [7.249, 7.892, 21.633], [5.51, 9.291, 19.802], [2.01, 9.278, 19.817], [0.192, 1.63, 17.779], [1.914, 8.088, 18.076], [3.718, 0.122, 19.326], [0.262, 5.479, 19.307], [1.92, 2.709, 18.068], [3.74, 5.169, 21.441], [9.028, 2.847, 17.862], [9.005, 3.757, 21.925], [8.998, 5.132, 23.392], [1.997, 1.284, 19.559], [5.183, 5.203, 15.707], [9.007, 10.379, 23.402], [5.502, 10.38, 23.405], [5.499, 9.01, 21.932], [3.842, 5.35, 19.429], [3.748, 10.417, 21.448], [5.496, 1.56, 15.822], [0.254, 2.642, 21.643], [3.745, 6.42, 23.026], [2.002, 3.759, 21.929], [0.213, 0.244, 19.362], [0.253, 10.42, 21.444], [0.248, 7.894, 21.636], [5.505, 2.322, 23.452], [1.994, 7.572, 23.456], [8.97, 4.027, 19.584], [5.509, 8.588, 15.959], [5.517, 1.281, 19.264], [3.753, 1.172, 23.032], [3.794, 4.059, 17.66], [0.191, 6.823, 17.699], [8.977, 6.528, 19.573], [2.004, 2.322, 23.459], [5.5, 7.57, 23.454], [9.092, 3.678, 15.969], [7.458, 1.426, 17.527], [7.247, 6.422, 23.021], [2.084, 4.0, 19.751], [7.244, 5.168, 21.436], [5.524, 8.054, 18.03], [9.0, 9.01, 21.928], [0.254, 1.171, 23.032], [8.934, 8.804, 16.202], [3.737, 9.157, 17.983], [9.022, 8.015, 18.14], [7.256, 2.643, 21.638], [8.995, 7.572, 23.453], [7.177, 9.349, 17.909], [5.511, 6.572, 19.526], [1.998, 9.01, 21.929], [3.747, 7.893, 21.642], [0.286, 9.316, 17.974], [3.573, 1.475, 17.569], [1.998, 5.13, 23.402], [9.003, 2.322, 23.459], [8.956, 9.283, 19.782], [0.248, 6.424, 23.026], [0.372, 3.447, 11.462], [1.224, 9.638, 12.075], [0.159, 8.649, 14.172], [0.574, 4.652, 15.485], [3.921, 6.577, 17.582], [7.029, 4.006, 17.642], [7.944, 8.865, 14.008], [7.268, 3.708, 13.47], [6.958, 10.168, 15.885], [4.22, 7.074, 14.428], [6.39, 6.7, 13.855], [1.239, 0.826, 9.19], [9.198, 6.481, 14.825], [5.459, 4.021, 19.764], [7.39, 5.039, 15.326], [2.615, 5.612, 15.617], [3.319, 1.56, 15.212], [7.298, 6.757, 17.649], [0.408, 4.182, 17.777]]}, "notes_on_the_results": {"known_limit": "Where our DFT code holds a lanthanide's 4f shell in the core, it uses pslibrary's PAW files with an added f projector. That projector was set by agreement with VASP, so a repeat in VASP isn't wholly independent. "}, "run_times": ["melt and quench of 2 cells with the learned potential PET-MAD, 64 runs (163 atoms): 2,043 to 5,479 s each on 4 vCPUs (AMD EPYC, Intel Xeon).", "r²SCAN relaxation in our DFT code, 127 runs (163 atoms): 131 to 1,026 s each on 16 vCPUs (AMD EPYC, Intel Xeon).", "HSE06 single point in our DFT code, 4 runs (163 atoms): 568 to 912 s each on 16 vCPUs (AMD EPYC, Intel Xeon)."]}